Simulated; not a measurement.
{"film": "amorphous In–Zn oxide (In:Zn = 2:1)", "defect": "one added H", "method": "Plane-wave PAW DFT in VASP 6.6.1, with the potentials In_d, Ga_d_GW, Zn, O and H, at 450 eV, in a periodic amorphous cell of about 72 metal atoms, made self-consistent at the one k-point (¼, ¼, ¼). Each run begins with a rough one in PBEsol, which in a charged cell gives a BRMIX warning, as it starts from neutral atoms. Every run is a single point at a structure that r²SCAN relaxed in our DFT code, in a cell that a learned potential had quenched. A defect's structure is a minimum from a search about one site. It needn't be the lowest there, nor its charge the stable one. The cell has one defect for about 100 O, and a uniform background cancels any charge. Its O are matched to the perfect film's by the least movement, which also names any vacant site, and a distance from the defect is from the nearest of that site and its H. r²SCAN and LAK are meta-GGAs, and HSE06 is a screened hybrid. A shift is a core electron's binding energy, as XPS sees it, less its element's mean in the perfect cell. An initial-state shift has no hole, and is that of the depth of r²SCAN's 1s level, for the metals too. A shift with the hole comes from the cost in total energy of taking an electron from one atom's O 1s, In 3d, Ga 2p or Zn 2p shell and out of the cell, while the valence electrons relax, without spin, and the atoms and the other core electrons are held. That cost less the 1s level's depth is set against its mean over eight O, or two atoms of that metal, drawn at random from the perfect cell, and the difference is added to the initial-state shift. A defect's cell is aligned with the perfect one on the levels of the half of the atoms that lie furthest from the defect. The atoms described are any hydroxyl's O, the nearest metal to any H on metal and, where electrons are trapped, the nearby metal or pair of metals whose spheres gain most s electrons in r²SCAN. Beside an H, those must also match the metals that hold the electrons in our DFT code. If that leaves no O or no metal, the most changed one is added, which is that within 4 Å whose 1s level the defect moves most, up or down. In, Ga and Zn count as bonded to O within 2.65, 2.35 and 2.5 Å, and to H within 2.45, 2.2 and 2.25, and H to O within 1.3.", "film's_making": "The film is modelled by 8 cubic, periodic and stoichiometric cells of 168 atoms, with no surface and no hydrogen of their own. A learned potential cooled each from a melt, at 30 K/ps from 1,900 to 700 K, at no pressure. Most compositions were cooled more slowly, but those like this one then tend to crystallise. r²SCAN relaxed the cells to zero pressure, though a cube keeps a shear stress of about 1 GPa, and aged them: it put a vacancy (neutral, and +2) or a proton at each O, or a hydride beside each metal atom, relaxed, undid that and relaxed again, and kept any form that was over 0.04 eV lower with no O–O or metal–metal bond. A wider search can still find lower ones. A sputtered or ALD film isn't made so, and its structure may differ.", "known_errors": "An initial-state shift can have the wrong sign beside a defect: in our first 450 or so defects, r²SCAN's hole added 0.4 to 1.0 eV at a hydroxyl, and took 0.3 to 1.0 eV from a metal with trapped electrons, 0.2 ± 0.1 from a hydride's metal and 0.1 ± 0.2 from an O beside a vacancy. Beside a charged defect that was alone, with no free carriers, the shifts would be roughly 0.2 eV higher for each positive charge and lower for each negative one, which can be 100% of them, and that isn't added. The few drawn atoms leave the zero of the shifts with a hole unsure by about 0.04 eV, or 8% of a shift of 0.5 eV. In five defects' cells, a cutoff of 600 eV or four k-points moved r²SCAN's shifts by at most 0.01 eV, or 2% of their mean size. Between gases, such shifts were within about 5% of those of PySCF with all electrons, though each metal had only two or three gases. No larger cell was tried, and no second code has repeated a film.", "lab_check": "Against hydroxyls' measured O 1s shifts in eight crystalline hydroxides and oxyhydroxides, r²SCAN's were 14% (0.16 eV) off on average, mostly too small, which passes our bar of 25%. LAK's and HSE06's were 12% off. In amorphous InGaZnO₄, ZnGa₂O₄ and ZnAl₂O₄, seven separations of O 1s from a metal's line, less the same in that metal's own oxide, were 92% (0.23 eV) off in r²SCAN, which misses that bar, though the sources themselves scatter by 0.1 to 0.3 eV. The shifts of metal–metal bonds in GaSe and InSe had the right sign and were 33% too small, but are too few for a test. No shift at a vacancy or a hydride was checked.", "series": "XPS shifts: added H atoms in amorphous In–Zn oxide (In:Zn = 2:1)", "cell": {"name": "cell 2, site 128", "atoms_with_no_defect": "In48 Zn24 O96", "side_Å": 13.0, "film's_density_g/cm³": 6.48}, "charge": "−1", "hydrogen_is": "a hydroxyl", "atoms_within_4_Å_of_the_defect_or_described_below,_by_their_numbers_in_this_cell,_xyz_in_Å": "H 168: 0.00 0.00 0.00; O 127: -0.63 0.18 0.73; O 81: 0.87 -0.43 -1.60; Zn 57: -1.39 -1.95 0.61; In 4: 2.55 -0.16 -0.42; Zn 53: 0.40 0.53 2.50; In 20: -1.88 1.79 -0.18; O 163: 2.05 -0.59 1.70; In 41: -0.02 1.22 -2.53; O 108: 1.96 1.98 -0.45; O 152: -1.25 -2.47 -1.30; O 128: -2.80 0.43 -1.49; In 38: 0.72 -2.60 -1.89; O 88: -0.09 -2.75 1.87; O 121: 2.39 -2.43 -0.55; O 124: -3.08 -1.35 1.33; O 102: -0.98 3.38 1.11; In 21: 1.98 -2.79 1.60; In 22: -2.34 -1.29 -2.70; O 113: 1.34 2.37 2.66; O 133: -1.61 0.94 3.39; In 42: 0.40 3.89 -0.64", "about_this_form": ["A wider search in r²SCAN has since found a lower form at this site and charge.", "In r²SCAN this form's highest filled level lies over the conduction edge or within 0.3 eV of it, so in a larger cell the band may take its electrons.", "Its H is bonded as at charge +1, and metals nearby trap the two further electrons. Except in Ga-rich films with no In, such forms nearly always lie over their site's form at +1 in HSE06, even with the Fermi level at the conduction edge.", "The film doesn't go back once this defect is undone, so its changes include a lasting rearrangement."], "atoms": [{"line": "O 1s of atom 127", "is": "a hydroxyl's O", "neighbours_(and_how_many_O_each_metal_has)": "Zn at 2.08 Å (5 O), In at 2.24 Å (5 O), Zn at 2.26 Å (5 O); H at 0.980 Å", "from_the_defect_Å": 0.98, "in_the_perfect_film": "Zn at 1.96 Å (4 O), Zn at 2.01 Å (5 O), In at 2.09 Å (5 O), In at 2.52 Å (6 O)", "moved_from_there_Å": 0.34, "initial-state_shift_in_r²SCAN_eV": 0.5, "of_which_the_change_from_the_perfect_film_eV": 0.59, "shift_with_the_hole_eV": {"r²SCAN": 1.11, "LAK": 1.24, "HSE06": 1.07}}, {"line": "In 3d of atom 41", "is": "a metal with a share of the trapped electrons", "neighbours": "O at 2.09, 2.11 and 2.18 Å; nearest metal In at 3.06 Å", "from_the_defect_Å": 2.81, "in_the_perfect_film": "O at 2.01, 2.05, 2.08 and 2.09 Å; nearest metal In at 3.39 Å", "moved_from_there_Å": 0.45, "s_electrons_gained_in_r²SCAN": 0.1, "initial-state_shift_in_r²SCAN_eV": 0.56, "of_which_the_change_from_the_perfect_film_eV": 0.17, "shift_with_the_hole_eV": {"r²SCAN": -0.14, "LAK": -0.16, "HSE06": -0.14}}], "other_atoms_within_4_Å": {"columns": "the atom (and its neighbours), its distance from the defect in Å, its initial-state shift in r²SCAN, and the change in that from the perfect film, in eV", "rows": ["O 81 (In3) 1.87 -0.12 0.02", "Zn 57 (5 O, was 4 O) 2.47 -0.39 -0.41", "In 4 (6 O) 2.59 0.21 0.02", "Zn 53 (5 O) 2.59 -0.11 0.08", "In 20 (5 O) 2.60 -0.03 0.07", "O 163 (In2Zn2) 2.73 -0.12 -0.07", "O 108 (In4) 2.82 0.17 -0.21", "O 152 (In2Zn, was In3Zn) 3.06 -0.03 -0.75", "O 128 (In3) 3.20 -0.34 -0.03", "In 38 (5 O) 3.29 -0.14 -0.18", "O 88 (In3Zn) 3.32 -0.12 -0.39", "O 121 (In3Zn) 3.45 0.38 0.07", "O 124 (InZn3) 3.61 -0.29 -0.52", "O 102 (In5) 3.69 0.05 0.09", "In 21 (6 O) 3.78 0.07 0.06", "In 22 (5 O, was 6 O) 3.79 -0.18 -0.30", "O 113 (In2Zn2) 3.80 -0.19 -0.07", "O 133 (InZn3) 3.87 -0.09 -0.09", "In 42 (5 O, was 6 O) 3.96 0.65 0.47"]}, "initial-state_shifts_in_r²SCAN_of_the_cell's_95_O_other_than_a_hydroxyl's": {"mean_change_from_the_perfect_film_of_the_11_within_4_Å_eV": -0.18, "greatest_eV": {"here": 0.61, "at_the_same_sites_in_the_perfect_film": 0.72}, "number_over_+0.8_eV": {"here": 0, "at_the_same_sites_in_the_perfect_film": 0}}, "rough_addition_to_the_shifts_beside_the_defect_if_it_were_alone,_with_no_background_or_free_carriers,_as_a_point_charge_in_the_film's_calculated_static_permittivity_eV": -0.18, "mean_seconds_for_one_hole_on_16_vCPUs,_with_the_last_two_starting_from_r²SCAN's_orbitals": {"the start in PBEsol": 184, "r²SCAN": 332, "LAK": 374, "HSE06": 1784}, "run_times": ["r²SCAN ground state, with core levels and field gradients, in VASP, 2 runs (168 to 169 atoms): 731 to 809 s each on 16 vCPUs (AMD EPYC).", "single points with a core hole in r²SCAN, then LAK, then HSE06, in VASP, 2 runs (169 atoms): 2,451 to 2,898 s each on 16 vCPUs (AMD EPYC, Intel Xeon).", "LAK ground state, with core levels and field gradients, in VASP (169 atoms): 809 s on 16 vCPUs (AMD EPYC).", "HSE06 ground state, with core levels and field gradients, in VASP (169 atoms): 2,940 s on 16 vCPUs (AMD EPYC)."]}